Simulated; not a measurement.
{"formula": "FeMoF5", "space_group": "C2/c", "property": "Bader charges", "method": {"name": "r²SCAN+U (U = 2.5 eV on Fe and 2.7 eV on Mo), with Bader's analysis of the density", "program": "our DFT code", "known_error": "In our tests on over 100 crystals, our DFT code's and VASP's mean charges of an element differed by 0.01 e in the median, and by about 0.3 e at most, in perchlorates, where our DFT code's match a calculation with all the electrons."}, "notes": ["A Bader charge is not an oxidation state: in a salt it's usually smaller, and in an alloy it also counts how the atoms share the space.", "Our own script averages the atoms' charges, and gives any maximum of the density on a bond between two like atoms of a non-metal or metalloid to those atoms.", "The remaining notes are on the crystal's structure and ground state.", "The gap in r²SCAN+U may be too narrow, but a U on Mo or W can also open a gap in a crystal that is really a metal.", "r²SCAN+U can choose the wrong magnetic order, or give one to a crystal that really has none."], "structure": {"cell": {"a": 8.738, "b": 6.626, "c": 7.745, "beta": 115.49}, "sites": [["Fe", "4e", 0, 0.4954, 0.25], ["Mo", "4a", 0, 0, 0], ["F", "4e", 0, 0.1063, 0.25], ["F", "8f", 0.0197, 0.3049, 0.9648], ["F", "8f", 0.2427, 0.4574, 0.36]], "relaxed_in": "r²SCAN+U (U = 2.5 eV on Fe and 2.7 eV on Mo)", "starting_structure": "a calculated one from the Alexandria database"}, "values": {"mean_charges_e": {"Fe": 1.62, "Mo": 2.21, "F": -0.77}, "mean_basin_volumes_Å3": {"Fe": 10.5, "Mo": 13.2, "F": 15.4}}, "ground_state": {"method": "r²SCAN+U", "program": "our DFT code", "energy_above_hull_meV_per_atom": 61, "magnetic_order": "ferrimagnetic"}, "run_times": {"this_property": ["Our DFT code, r²SCAN+U single point with Bader charges (14 atoms, 243 k-points, spin-polarised): 30 s on 16 vCPUs (AMD EPYC)."]}}